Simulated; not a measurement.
{"formula": "BiB3O6", "space_group": "C2", "property": "the electronic and static permittivities, Born charges and optical vibrations at Γ", "method": {"name": "the dielectric response, starting from the crystal as relaxed in LDA", "program": "our DFT code", "run_in": "LDA", "as_run": ["Our DFT code calculated the response to a field and the vibrations at Γ by perturbation theory in LDA, for the relaxed crystal."], "by_quantity": ["birefringence: LDA, of the electrons alone, at long wavelengths; in size", "refractive index: LDA, of the electrons alone, at long wavelengths"], "in_general": "Perturbation theory gives the electronic permittivity and, except in most magnets, the Born charges. Where it can't take the ground state's functional, another stands in. Harmonic vibrations give the ions' part. Against measurements, r²SCAN's electronic permittivity was typically 5% off (HSE06's 2%), at worst 31% high or 66% low, and the top frequency 3%. Across 120 crystals, r²SCAN's static permittivity was typically 4% off below 20, and 21% above. Our DFT code gives the electrons' response and force constants. A repeat uses VASP. Our own scripts take slopes where runs give only forces or Berry phases, impose symmetry and sum rules, find the modes, and apply Gonze and Lee's formulas."}, "notes": ["Our DFT code calculated the response to a field and the vibrations at Γ by perturbation theory in LDA, for the relaxed crystal."], "values": {"electronic_permittivity": 3.73, "static_permittivity": 9.4, "refractive_index": 1.932, "birefringence": 0.185, "lowest_optical_vibration_at_Γ_in_cm⁻¹": 136, "highest_vibration_at_Γ_without_the_longitudinal_shift_in_cm⁻¹": 1469, "highest_vibration_at_Γ_with_the_longitudinal_shift_in_cm⁻¹": 1515}, "structure": {"cell": {"a": 7.234, "b": 4.663, "c": 6.425, "beta": 104.08}, "sites": [["Bi", "2a", 0, 0, 0], ["B", "2b", 0, 0.6683, 0.5], ["B", "4c", 0.2491, 0.5253, 0.3051], ["O", "4c", 0.0893, 0.858, 0.6822], ["O", "4c", 0.1421, 0.4884, 0.4466], ["O", "4c", 0.2075, 0.6831, 0.1215]], "relaxed_in": "LDA", "starting_structure": "a measured one from the Crystallography Open Database"}, "notes_on_the_results": {"notes": ["Electronic permittivity ε∞, with the ions held: 3.46 along b, and from 3.56 to 4.18 in the plane of a and c, with a mean of 3.73. Well below the gap and above the vibrations, the mean gives a refractive index of 1.932, and the birefringence is 0.185.", "Born charges in e, as means over directions: Bi +4.20 (principal values +3.47, +3.69 and +5.45), B1 +2.81 (principal values +2.57, +2.72 and +3.13), B2 +2.25 (principal values +1.12, +2.63 and +2.99), O1 −2.00 (principal values −2.88, −2.29 and −0.83), O2 −1.78 (principal values −2.91, −1.39 and −1.03), O3 −1.98 (principal values −3.23, −1.87 and −0.84).", "Static permittivity, with the ions free and the cell held: 6.39 along b, and from 7.89 to 14.1 in the plane of a and c, with a mean of 9.45. Of the 5.71 that the ions add to the mean, 1.60 comes from the vibration at 136 cm⁻¹ (kinetic energy 51% O, 33% Bi and 16% B), 0.94 from that at 172 cm⁻¹ (69% O and 23% Bi) and 0.84 from that at 160 cm⁻¹ (71% O, 16% Bi and 13% B). The polar vibrations' mean frequency, weighted by what each adds and taken over inverse squares, is 184 cm⁻¹.", "Optical vibrations at Γ, without the longitudinal shift, run from 136 to 1469 cm⁻¹, and number 27. The lowest one's kinetic energy is 51% O, 33% Bi and 16% B, and the highest one's 68% B and 32% O. With the field that a long polar wave brings, the highest frequency in any direction is 1515 cm⁻¹."]}, "run_times": {"this_calculation": ["Our DFT code, LDA DFPT Γ-point phonons, permittivity and Born charges with their ground state (10 atoms, 96 k-points, 256-point k-mesh for the field's response in a reduced basis): 37 s on 16 vCPUs (AMD EPYC)."]}}